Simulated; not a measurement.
{"formula": "KTl2Np3S8", "space_group": "R3m", "property": "band gap", "method": {"name": "HSE06, without phonons or spin–orbit coupling", "program": "dft", "known_error": "In our tests HSE06 left no gap in two magnets that are measured to have one of about 1 eV or more."}, "notes": ["The calculation keeps the crystal's symmetry, so it could miss a gap that needs orbitals or charges to order, or atoms to pair.", "The remaining notes are on the crystal's structure and ground state.", "A partly filled 5f shell has several states in r²SCAN, and a calculation can end in one that is up to 0.1 eV per atom above the lowest, with another gap and another ranking of the magnetic orders.", "The ground state's moments on neptunium are the spins alone, without the orbital moments that spin–orbit coupling brings. The real moments on neptunium, and their order, may be quite different, or they may vanish.", "r²SCAN puts the filled 5f levels of neptunium too high and the empty ones too low, which can close a gap, and then makes its magnetic order unreliable.", "r²SCAN+rVV10 can give a metal moments that are too large, or that the real one lacks, and can choose the wrong order."], "caution": "The crystal's structure or ground state is in some doubt; see the notes after the results.", "structure": {"cell": {"a": 8.145, "c": 22.136}, "sites": [["K", "3a", 0, 0, 0], ["Tl", "3a", 0, 0, 0.2594], ["Tl", "3a", 0, 0, 0.6369], ["Np", "9b", 0.1668, 0.8332, 0.4672], ["S", "3a", 0, 0, 0.4042], ["S", "3a", 0, 0, 0.8635], ["S", "9b", 0.1513, 0.8487, 0.7375], ["S", "9b", 0.1825, 0.8175, 0.1989]], "relaxed_in": "r²SCAN+rVV10", "starting_structure": "a calculated one from the Alexandria database"}, "values": {"band_gap_eV": 0.0}, "ground_state": {"method": "r²SCAN+rVV10", "program": "dft", "energy_above_hull_meV_per_atom": 121, "band_gap_eV": 0.0, "band_gap_with_spin_orbit_eV": 0.0, "magnetic_order": "ferromagnetic", "kind_of_order_is_decided_in_this_method": false}, "notes_on_the_results": {"notes": ["It isn't counted as a half-metal in HSE06: the minority spin has a gap of 2.93 eV, but the Fermi level lies at or beyond its lower edge.", "The remaining notes are on the crystal's structure and ground state.", "The magnetic order is undecided, since an order that lay near or below parallel spins in rougher runs has no final run on this structure.", "A distortion to a lower symmetry strains the crystal by up to 0.6% and shifts atoms by up to 0.03 Å, which is averaged out in the structure that is given.", "Spin–orbit coupling takes the ground state's density of states at the Fermi level from 0.28 to 0.35 per eV per atom."]}, "run_times": {"this_property": ["HSE06 single point with band energies, with its SCF unconverged, 6 runs (14 atoms, 48 k-points, bands at 10 k-points, spin-polarised): 89 s to 4.6 min each on 32 vCPUs, summing to 19 min.", "PBEsol+U single point, 3 runs (14 atoms, 8 k-points, spin-polarised): 37 s to 4.4 min each on 4 vCPUs (Intel Xeon), summing to 6.7 min.", "PBEsol+U search for the lowest filling of the orbitals (14 atoms, 8 k-points, spin-polarised, light settings): 3.0 min on 4 vCPUs (Intel Xeon).", "HSE06 single point with band energies (14 atoms, 48 k-points, bands at 10 k-points, spin-polarised): 19 min on 32 vCPUs (Intel Xeon).", "Together these used 21 vCPU-hours."]}}